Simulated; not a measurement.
{"material": "amorphous Y₂O₃", "defect": "Sc in place of Y", "method": "These results are calculated by density functional theory, in the hybrid HSE06 unless a key names another functional. The film is modelled by 6 periodic cells, with no surface, which were chosen from 12 for a low energy and a wide gap. First the learned potential PET-MAD-S 1.6 quenched them from the melt at about 600 K/ps, with springs to keep hot anions from pairing. r²SCAN then aged each by keeping whichever of over 100 local disturbances lowered it, and r²SCAN+rVV10 relaxed it to zero stress. Plain r²SCAN then relaxed its atoms once more. Each site is a random Y atom of a cell. The film only relaxes about the defect, and isn't melted or annealed with it, so an impurity that was there during growth may be bonded otherwise. Our plane-wave PAW DFT code relaxed each charge at fixed volume and spin, first in r²SCAN (500 eV) from distorted starts and from the neighbouring charges' structures, and then in HSE06 (450 eV) from the best of those, at the k-point (¼, ¼, ¼), with Γ too for the band edges. Spin–orbit coupling and zero-point motion are left out. Charged cells have Kumagai and Oba's correction, and vertical levels that of Gake et al., both in our own code, with the film's dielectric constants from perturbation theory in r²SCAN, at Γ in one to three of its cells.", "known_error": "In our tests, mostly on vacancies, H and main-group guests in oxides and nitrides, a site's thermodynamic level in HSE06 moved by 0.05 eV in VASP at the same structures (root mean square), by 0.2 in a cell four times as large, and by 0.2 with 60% more starts, which moved a mean of six sites by 0.1. Most hardly moved, and a few by 1 eV or more. Those starts moved HSE06's vertical levels by 0.4 eV, and formation energies in both HSE06 and r²SCAN by 0.2, apart from two sites in Si₃N₄. Where we compared them, HSE06's gaps of such cells lay from about 1.5 eV under measured ones (SiO₂ and AlN) to about 1 over (Nb₂O₅), so whether a level near an edge is in a real film's gap isn't settled.", "check_against_measurements": "In HSE06, eleven vertical levels in amorphous oxides were 0.9 eV from measured absorption, photoemission and detrapping energies (root mean square), which misses our bar of 0.6, though an absorption also has the attraction that these leave out. The error in a change was 1.2 eV, against 2.1 for predicting none. HSE06's thermodynamic levels in two silicate glasses failed against redox potentials in melts: under 80% of pairs were in order, and changes were worse than predicting none. A melt compensates each charge and these cells don't, and the errors follow the defect's charge, by about 1 eV for each unit.", "definitions": "A level is the Fermi level at which two relaxed charges are equal in energy, whatever barrier lies between them. A vertical level keeps the atoms of its first charge, and has no attraction between electron and hole. Each method's edges are its own highest filled and lowest empty levels of the same cell with nothing added. They can be tail states, and they and the film's own traps can lie on the miscoordinated atoms that a fast quench leaves. U is the level at which a charge gains an electron less that at which it loses one. It is given only at sites where every carrier is on or beside the defect, and the spin on the Sc changes in both steps with no bond between anions made or broken, so its mean needn't be the difference of the mean levels. A carrier counts as spread if under about half of it lies in a sphere of 15 atoms' volume. So small a cell can't hold a shallow, hydrogen-like state. A state with no unpaired electron is spin-restricted. Each method has its own state of each charge, which is the lowest that it found, except that one with a spread carrier has to be 0.7 eV lower to count, and one with a carrier trapped elsewhere 0.5 eV. Charges that weren't tried can be lower, as the film itself can trap further carriers. A bond is any contact within 0.45 Å of the covalent radii's sum that no third atom bridges at over 80°. Formation energies have the Fermi level at the method's own valence edge, and exchange atoms with hcp Sc and hcp Y. They leave out what the glass itself gained, where undoing the defect shows a gain. If the Sc held all the change, its formal valence would be the charge plus 3. An atom's spin or share is that in its Voronoi cell.", "charges_tried": ["+1", "0", "−1"], "site": "1 of 6", "place_angstrom": [4.32, 3.16, 7.29], "bonds_of_the_Y_that_was_there_in_r2scan": "O at 2.14, O at 2.18, O at 2.23, O at 2.37, O at 2.39, O at 2.46 Å", "the_host_cells_atoms_by_number_of_bonds_in_r2scan": {"O": {"3": 5, "4": 50, "5": 8}, "Y": {"5": 7, "6": 25, "7": 10}}, "structure_before_relaxing_made_from_the_r2scan_host": {"lattice_angstrom": [[11.447, -0.63, -0.244], [-0.638, 11.466, -0.022], [-0.244, -0.023, 11.673]], "positions_angstrom": {"O1": [-1.3, 8.05, 9.41], "O2": [4.0, 6.81, 1.07], "O3": [8.8, 2.86, 5.85], "O4": [5.78, 7.63, 10.73], "O5": [1.81, 8.59, 10.9], "O6": [0.43, 0.44, 5.36], "O7": [6.65, 5.48, 5.06], "O8": [5.07, 10.52, 9.45], "O9": [8.83, 3.55, 8.6], "O10": [-0.7, 9.16, 1.56], "O11": [3.19, 5.46, 10.07], "O12": [2.24, 10.98, 5.9], "O13": [8.28, -0.29, 6.14], "O14": [6.26, 0.09, 3.66], "O15": [3.52, 0.38, 0.17], "O16": [0.03, 3.44, 5.48], "O17": [-0.06, -0.43, 8.0], "O18": [3.64, 8.21, 5.31], "O19": [1.57, 3.21, 3.0], "O20": [1.84, 8.87, 2.62], "O21": [0.8, 0.23, 2.47], "O22": [4.72, 2.77, 2.0], "O23": [3.01, 5.08, 6.77], "O24": [7.94, 8.95, 0.89], "O25": [8.37, 0.71, 9.54], "O26": [5.53, 4.9, 7.53], "O27": [2.99, 2.26, 8.83], "O28": [9.39, 0.52, 3.33], "O29": [6.64, 1.1, 11.92], "O30": [5.51, 8.12, 3.34], "O31": [0.7, 2.22, -0.08], "O32": [1.08, 6.11, 1.84], "O33": [-0.35, 8.97, 4.67], "O34": [5.81, 2.56, 5.43], "O35": [0.27, 5.18, 10.81], "O36": [4.89, 10.85, 6.35], "O37": [9.27, 5.97, 3.02], "O38": [9.59, -0.06, 0.45], "O39": [6.35, 5.49, 1.85], "O40": [11.61, 1.63, 8.48], "O41": [9.11, 3.28, -0.02], "O42": [0.09, 5.55, 8.01], "O43": [2.23, 10.83, 8.69], "O44": [5.15, 9.82, 0.6], "O45": [5.81, 1.82, 8.56], "O46": [5.98, 4.23, 10.79], "O47": [6.59, 8.0, 6.32], "O48": [10.36, 3.0, 2.43], "O49": [-0.21, 10.53, -0.76], "O50": [1.36, 8.22, 7.58], "O51": [3.91, 5.42, 4.12], "O52": [2.92, 2.34, 5.83], "O53": [8.22, 9.22, 4.02], "O54": [7.69, 6.01, 8.68], "O55": [8.14, 9.51, 9.65], "O56": [3.49, 0.3, 3.05], "O57": [7.76, 3.11, 3.06], "O58": [9.33, 6.18, -0.13], "O59": [0.42, 6.11, 4.71], "O60": [4.09, 7.62, 8.34], "O61": [9.28, 5.51, 5.91], "O62": [2.62, 3.92, 0.46], "O63": [9.37, 8.07, 6.42], "Y64": [1.16, 10.48, 4.11], "Y65": [1.22, 10.2, 0.86], "Y66": [7.77, 1.39, 4.68], "Y67": [0.34, 4.14, 1.16], "Y68": [1.62, 0.89, 7.28], "Y69": [4.86, 6.48, 6.02], "Y70": [3.28, 9.46, 7.07], "Y71": [6.36, 11.52, 7.91], "Y72": [11.13, 6.74, 6.16], "Y73": [5.57, 5.92, 9.46], "Y74": [9.8, 5.29, 9.64], "Y75": [4.41, 0.82, 4.96], "Y76": [7.59, 4.46, 6.9], "Y77": [2.62, 1.95, 1.62], "Y78": [8.35, 4.93, 1.28], "Y79": [1.99, 4.41, 4.89], "Y80": [5.32, 0.27, 1.66], "Y81": [4.69, 4.58, 0.61], "Y82": [-2.12, 10.66, 2.46], "Y83": [8.75, 1.7, 1.48], "Y84": [0.02, 1.93, 3.84], "Y85": [0.39, 9.52, 9.13], "Y86": [10.55, 3.02, 7.24], "Y87": [8.13, 7.09, 4.72], "Y88": [9.85, 4.14, 4.25], "Y89": [2.1, 6.53, 0.02], "Y90": [10.53, 0.22, 10.05], "Y91": [3.43, 7.42, 3.22], "Y92": [7.4, 2.61, 10.11], "Y93": [9.57, 10.1, 5.76], "Y94": [6.12, 7.79, 1.3], "Y95": [7.08, 10.56, -0.57], "Y96": [2.21, 6.3, 8.28], "Y97": [4.16, 0.7, 9.82], "Y98": [1.54, 3.42, 10.1], "Y99": [4.05, 8.82, 10.4], "Y100": [8.08, 8.0, 8.1], "Y101": [6.09, 9.63, 4.83], "Y102": [5.78, 4.07, 3.63], "Y103": [9.33, 8.27, 11.15], "Y104": [-0.12, 7.55, 2.96], "Sc105": [4.32, 3.16, 7.29]}}, "gap_in_hse06_ev": 5.4, "gap_in_r2scan_ev": 4.39, "levels": [{"charges": "+1/0", "above_valence_edge_in_hse06_ev": 0.64, "below_conduction_edge_in_hse06_ev": 4.76, "above_valence_edge_in_r2scan_ev": 0.1, "notes_on_hse06": ["Here the spin changes on the atoms beside the Sc, and hardly on the Sc itself."]}, {"charges": "0/−1", "above_valence_edge_in_hse06_ev": 4.68, "below_conduction_edge_in_hse06_ev": 0.72, "above_valence_edge_in_r2scan_ev": 3.8, "notes_on_hse06": ["Here a carrier lies mainly on the film's atoms beyond the defect's first neighbours at charge −1, in a trap that the film has anyway or that the defect made."]}], "vertical_levels": [{"from_charge": "+1", "to_charge": "0", "above_valence_edge_in_hse06_ev": 2.8, "below_conduction_edge_in_hse06_ev": 2.61}], "states_in_hse06": [{"charge": "+1", "unpaired_electrons": 1, "carriers": "on or beside the defect", "lowest_of_the_charges_tried_at_fermi_levels": "below 0.64 eV", "formation_energy_in_r2scan_ev": 0.05, "correction_included_in_hse06_ev": 0.0, "bonds_of_the_added_Sc": "O at 2.04, O at 2.05, O at 2.10, O at 2.20, O at 2.21, O at 2.34 Å", "atoms_with_most_spin": [{"atom": "O23", "spin": 0.66, "from_the_added_atom_angstrom": 2.2, "bonds": "Sc at 2.20, Y at 2.24, Y at 2.48, Y at 2.52 Å"}, {"atom": "O26", "spin": 0.24, "from_the_added_atom_angstrom": 2.0, "bonds": "Sc at 2.05, Y at 2.26, Y at 2.26, Y at 2.34 Å"}, {"atom": "O42", "spin": 0.1, "from_the_added_atom_angstrom": 4.3, "bonds": "Y at 2.17, Y at 2.27, Y at 2.31, Y at 2.35 Å"}], "other_minima": [{"uncorrected_energy_over_this_in_hse06_ev": -0.32, "unpaired_electrons": 1, "carriers": "some trapped elsewhere in the film"}, {"uncorrected_energy_over_this_in_hse06_ev": 0.16, "unpaired_electrons": 1}, {"uncorrected_energy_over_this_in_hse06_ev": 0.25, "unpaired_electrons": 1}], "unpaired_electrons_tried_in_either_method": [1], "starts": {"HSE06": 4, "r²SCAN": 10}, "largest_force_ev_per_angstrom": 0.033, "relaxed_positions_of_atoms_that_moved_over_0.15_angstrom": {"O2": [3.74, 6.68, 1.29], "O4": [5.51, 7.43, 10.93], "O7": [6.86, 5.44, 5.1], "O9": [8.97, 3.63, 8.61], "O10": [-0.77, 9.27, 1.47], "O11": [3.34, 5.46, 10.17], "O16": [-0.06, 3.53, 5.29], "O18": [3.61, 8.07, 5.49], "O20": [1.78, 8.88, 2.48], "O23": [3.37, 4.91, 7.08], "O26": [5.5, 4.73, 7.54], "O27": [3.13, 2.3, 8.79], "O30": [5.29, 8.24, 3.37], "O31": [0.51, 2.36, -0.39], "O32": [0.27, 6.14, 1.03], "O33": [-0.38, 8.97, 4.47], "O35": [0.53, 5.4, 9.83], "O40": [11.73, 1.75, 8.21], "O42": [0.94, 5.41, 6.9], "O46": [6.09, 4.26, 10.91], "O47": [6.73, 7.96, 6.27], "O51": [4.0, 5.38, 4.33], "O52": [3.05, 2.31, 5.98], "O55": [7.94, 9.44, 9.57], "O58": [8.94, 6.34, -0.2], "O59": [1.1, 6.43, 4.21], "O61": [9.62, 5.39, 5.92], "O62": [2.47, 3.99, 0.43], "O63": [9.59, 8.03, 6.42], "Y65": [1.15, 10.28, 0.76], "Y67": [0.25, 4.0, 1.09], "Y72": [11.46, 6.73, 5.8], "Y74": [9.7, 5.33, 9.85], "Y77": [2.71, 2.02, 1.72], "Y78": [8.21, 5.0, 1.2], "Y86": [10.72, 3.31, 7.1], "Y87": [8.35, 7.07, 4.77], "Y88": [9.61, 3.99, 4.13], "Y90": [10.57, 0.3, 9.77], "Y91": [3.24, 7.37, 3.4], "Y94": [5.98, 7.84, 1.39], "Y98": [1.63, 3.43, 9.97], "Y103": [9.21, 8.39, 11.12], "Y104": [-0.15, 7.56, 2.69], "Sc105": [4.43, 3.01, 7.3]}}, {"charge": "0", "unpaired_electrons": 0, "lowest_of_the_charges_tried_at_fermi_levels": "above 0.64 eV and below 4.68 eV", "formation_energy_in_r2scan_ev": 0.15, "bonds_of_the_added_Sc": "O at 2.00, O at 2.01, O at 2.05, O at 2.25, O at 2.32, O at 2.71 Å", "unpaired_electrons_tried_in_either_method": [0], "starts": {"HSE06": 1, "r²SCAN": 11}, "largest_force_ev_per_angstrom": 0.03, "relaxed_positions_of_atoms_that_moved_over_0.15_angstrom": {"O4": [5.66, 7.52, 10.77], "O18": [3.56, 8.1, 5.37], "O26": [5.47, 4.73, 7.53], "O52": [3.07, 2.35, 5.97]}}, {"charge": "−1", "unpaired_electrons": 1, "carriers": "some trapped elsewhere in the film", "lowest_of_the_charges_tried_at_fermi_levels": "above 4.68 eV", "formation_energy_in_r2scan_ev": 3.95, "correction_included_in_hse06_ev": 0.13, "bonds_of_the_added_Sc": "O at 2.01, O at 2.01, O at 2.03, O at 2.25, O at 2.44, O at 2.56 Å", "atoms_with_most_spin": [{"atom": "Y97", "spin": 0.22, "from_the_added_atom_angstrom": 3.5, "bonds": "O at 2.21, O at 2.22, O at 2.33, O at 2.33, O at 2.35 Å"}, {"atom": "Y98", "spin": 0.18, "from_the_added_atom_angstrom": 3.8, "bonds": "O at 2.23, O at 2.28, O at 2.31, O at 2.32, O at 2.32, O at 2.50 Å"}, {"atom": "Y81", "spin": 0.12, "from_the_added_atom_angstrom": 5.2, "bonds": "O at 2.20, O at 2.22, O at 2.23, O at 2.30, O at 2.44, O at 2.67 Å"}], "other_minima": [{"uncorrected_energy_over_this_in_hse06_ev": 0.57, "unpaired_electrons": 1, "carriers": "on or beside the defect"}], "unpaired_electrons_tried_in_either_method": [1], "starts": {"HSE06": 3, "r²SCAN": 10}, "largest_force_ev_per_angstrom": 0.028, "relaxed_positions_of_atoms_that_moved_over_0.15_angstrom": {"O15": [3.51, 0.2, 0.22], "O26": [5.47, 4.76, 7.56], "O27": [3.01, 2.29, 8.62], "O32": [0.85, 6.14, 1.72], "O46": [6.21, 4.37, 10.92], "O52": [3.06, 2.41, 5.84], "O62": [2.53, 4.14, 0.59], "Y98": [1.72, 3.4, 10.14]}}]}